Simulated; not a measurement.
{"formula": "BaLa2Zn3", "space_group": "P4/mmm", "property": "magnetic ground state among collinear orders", "method": {"name": "r²SCAN", "program": "dft", "known_error": "On metals with no moment on V to Ni or in an f shell in our tests, it told rightly whether a magnet has a net moment or is an antiferromagnet in 4 of 7, gave moments to 7 of 18 that have no magnetic order, and made weak magnets' moments several times too large. Its competing phases and elements may have used any of our builds. Put on one zero, their energies agreed within 0.13 meV per atom in nine of ten, but about one magnetic run in fifty ended in another state."}, "values": {"magnetic_order": "none", "kind_of_order_is_decided_in_this_method": true, "net_moment_μB_per_formula_unit": 0.0}, "structure": {"cell": {"a": 3.847, "c": 11.596}, "sites": [["Ba", "1a", 0, 0, 0], ["La", "2g", 0, 0, 0.3439], ["Zn", "1d", 0.5, 0.5, 0.5], ["Zn", "2h", 0.5, 0.5, 0.1962]], "relaxed_in": "r²SCAN", "starting_structure": "a calculated one from the Alexandria database"}, "ground_state": {"method": "r²SCAN", "program": "dft", "energy_above_hull_meV_per_atom": 39}, "notes_on_the_results": {"notes": ["No lower state came from starting with parallel or opposed spins."]}}